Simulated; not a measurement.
{"formula": "Fe2Pd5Pt", "space_group": "Pbam", "property": "plasma frequency and Fermi velocity", "method": {"name": "r²SCAN", "program": "The DFT code and BoltzTraP2 26.3.1", "known_error": "In our tests on 28 metals, its plasma frequencies missed the measured ones by 13% in the median and were mostly too high, most of all in the magnets Fe and FeSn, at 1.7 and 2.6 times the measured."}, "notes": ["BoltzTraP2 interpolated the bands from 7344 irreducible k-points. The sums over the Fermi surface are at 300 K, without spin–orbit coupling. The plasma frequency is Drude's, unscreened. All electrons are taken to have one mean free path λ, which isn't calculated. Correlations that make electrons heavier are left out.", "These are the figures of the magnetic order that is given, and can change much with that order.", "The remaining notes are on the crystal's structure and ground state.", "r²SCAN puts the magnetic metals Cr, Fe and Co too low in energy beside many of their compounds, so one that has been made can seem unstable, most of all where that element is among its competing phases.", "r²SCAN can give a metal moments that are too large, or that the real one lacks, and can choose the wrong order."], "structure": {"cell": {"a": 5.471, "b": 10.946, "c": 3.857}, "sites": [["Fe", "4g", 0.2453, 0.3761, 0], ["Pd", "2b", 0, 0, 0.5], ["Pd", "4g", 0.2473, 0.1258, 0], ["Pd", "4h", 0.004, 0.7502, 0.5], ["Pt", "2d", 0, 0.5, 0.5]], "relaxed_in": "r²SCAN", "starting_structure": "a calculated one from the Alexandria database"}, "values": {"plasma_frequency_eV": 5.05, "rms_fermi_velocity_1e5_m_per_s": 5.27, "resistivity_times_mean_free_path_1e-16_ohm_m2": 13.6, "lowest_plasma_frequency_eV": 4.86, "highest_plasma_frequency_eV": 5.2, "resistivity_times_mean_free_path_along_best_axis_1e-16_ohm_m2": 12.7, "resistivity_times_mean_free_path_along_worst_axis_1e-16_ohm_m2": 14.1, "spin_polarisation_of_current_percent": 61}, "ground_state": {"method": "r²SCAN", "program": "dft", "energy_above_hull_meV_per_atom": 6, "magnetic_order": "ferromagnetic"}, "notes_on_the_results": {"notes": ["The plasma frequency is 5.20 eV along a, 5.09 along b and 4.86 along c, with a root mean square of 5.05.", "The resistivity times λ is 12.7 × 10⁻¹⁶ Ω m² along a, 14.0 along b and 14.1 along c, with a harmonic mean of 13.6.", "The mean plasma frequency is 4.53 eV for the majority spin and 2.23 eV for the minority spin, which add in squares. In these sums the two spins have 0.13 and 0.38 states per eV and atom, with root-mean-square velocities of 9.43 and 2.69 × 10⁵ m/s. With one relaxation time, the current's spin polarisation is 61%, in favour of the majority spin."]}, "run_times": {"this_property": ["r²SCAN single point with band energies, 61 runs (16 atoms, 420 k-points, spin-polarised): from 41 s (bands at 216 k-points) to 3.1 min (bands at 224 k-points) on 16 vCPUs, summing to 77 min.", "BoltzTraP2, band interpolation and Boltzmann transport, 5 runs (16 atoms, 25 bands): from 17 s (64 irreducible k-points) to 90 s (2,699 irreducible k-points) on 4 vCPUs (AMD EPYC), summing to 3.1 min.", "BoltzTraP2, band interpolation and Boltzmann transport (16 atoms, 25 bands, 7,344 irreducible k-points): 3.7 min on 32 vCPUs (AMD EPYC).", "Together these used 23 vCPU-hours."]}}